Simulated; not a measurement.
{"material": "Sb(0001) on Pd₂Si(11−21) (Fe₂P structure)", "family": "metal films on silicides and a germanide", "design": {"metal": "Sb(0001)", "substrate": "Pd2Si(11-21)"}, "interface": "Sb(0001) on Pd₂Si(11−21) (Fe₂P structure)", "metal_structure": "α-arsenic", "model": "A clean film on a clean face, at 0 K. It is strained to a common cell with at least six of its atoms to a layer, and never to a smaller one or a multiple of that, even where the two lattices match, so it usually meets the face at many different sites. The work of adhesion is the work to part them, or twice the metal's surface energy if that is less. The contact angle follows from it by the Young–Dupré equation.", "method": "r²SCAN+rVV10 with PAW at 450 eV, in the DFT code. The learned potential PET-MAD searched for the face's reconstruction and the film's placing, and DFT relaxed the lowest that it found, with the ceramic's lower half held and the film's outer layers rigid. There is no dipole correction. Each material's crystal and surface energy, and an insulator's band edges, were calculated once beforehand, and aren't among this design's timed runs.", "check_against_measurements": {"summary": "No measurement of wetting was found for these crystals, so the values are unchecked. On insulating oxides and halides, the same method's changes were 0.73 J/m² off, against 0.84 for predicting none.", "properties": {}}, "known_limit": "The work to part is the strained film's, while the metal's surface energy is the unstrained one. The contact angle, the cap on the work of adhesion and any interface energy therefore mix the two, and may be biased where the strain changes the film's area by over 5%, as it does in this cell. The size of that bias wasn't calculated.", "warnings": ["To fit the cell, the film is strained by over 7% in one direction, far more than a thick film would hold. The work to part is that strained film's, while the metal's surface energy, which sets the contact angle and caps the work of adhesion, is the unstrained one."], "work_of_adhesion_J_per_m2": 0.6, "work_to_part_J_per_m2": 1.09, "work_to_part_before_sides_relax_J_per_m2": 1.26, "work_to_part_by_PET_MAD_J_per_m2": 0.75, "given_back_as_sides_relax_J_per_m2": {"film": 0.08, "ceramic": 0.08}, "contact_angle_degrees": 0, "metal_surface_energy_J_per_m2": 0.3, "ceramic_surface_energy_mean_of_both_faces_J_per_m2": 1.76, "first_layer_above_highest_ceramic_atom_angstrom": 2.27, "first_layer_to_nearest_ceramic_atom": {"Sb–Si": {"least_angstrom": 2.68, "mean_angstrom": 3.3, "film_atoms": 7, "film_atoms_near_the_least": 2, "near_means_within_angstrom": 0.35}, "Sb–Pd": {"least_angstrom": 2.6, "mean_angstrom": 2.85, "film_atoms": 7, "film_atoms_near_the_least": 5, "near_means_within_angstrom": 0.35}}, "in_the_top_angstrom_of_a_cell_of_the_bare_face": "3 Si and 6 Pd", "area_angstrom2": 106.2, "film_principal_strains": [0.012, -0.0755], "angle_as_laid_between_film_shortest_in_plane_bond_and_face_shortest_repeat_degrees": 14.4, "k_mesh": [4, 2, 1], "crystals": ["Pd₂Si is indexed in P-62m, with a = 6.460 Å, c = 3.479 Å, as DFT relaxed it. It started from the Crystallography Open Database's entry 9017376, which PET-MAD relaxed first.", "Sb is indexed in R-3m, with a = 4.328 Å, c = 11.344 Å, as DFT relaxed it. It started from the Crystallography Open Database's entry 9009655, which PET-MAD relaxed first."], "structure_relaxed_by_PET_MAD": {"cell_angstrom": [[-1.195, 7.239, 0.0], [-14.675, 0.0, 0.0], [0.0, 0.0, 30.793]], "elements": ["Si", "Si", "Pd", "Pd", "Pd", "Pd", "Pd", "Pd", "Pd", "Pd", "Pd", "Pd", "Pd", "Pd", "Si", "Si", "Si", "Si", "Si", "Si", "Pd", "Pd", "Pd", "Pd", "Pd", "Pd", "Pd", "Pd", "Pd", "Pd", "Pd", "Pd", "Si", "Si", "Si", "Si", "Si", "Si", "Pd", "Pd", "Pd", "Pd", "Pd", "Pd", "Pd", "Pd", "Pd", "Pd", "Pd", "Pd", "Si", "Si", "Si", "Si", "Si", "Si", "Pd", "Pd", "Pd", "Pd", "Pd", "Pd", "Pd", "Pd", "Pd", "Pd", "Pd", "Pd", "Si", "Si", "Si", "Si", "Sb", "Sb", "Sb", "Sb", "Sb", "Sb", "Sb", "Sb", "Sb", "Sb", "Sb", "Sb", "Sb", "Sb", "Sb", "Sb", "Sb", "Sb", "Sb", "Sb", "Sb", "Sb", "Sb", "Sb", "Sb", "Sb", "Sb", "Sb", "Sb", "Sb", "Sb", "Sb", "Sb", "Sb", "Sb", "Sb", "Sb", "Sb", "Sb", "Sb", "Sb", "Sb"], "positions_angstrom": [[-2.716, 5.429, 5.525], [-10.053, 5.429, 5.525], [-1.208, 7.215, 5.5], [-8.545, 7.215, 5.5], [-5.595, 2.074, 5.972], [-12.932, 2.074, 5.972], [-5.034, 4.941, 5.963], [-12.371, 4.941, 5.963], [-2.824, 3.063, 5.966], [-10.161, 3.063, 5.966], [-2.591, 0.247, 6.527], [-9.928, 0.247, 6.527], [-7.85, 4.726, 6.533], [-15.187, 4.726, 6.533], [-0.731, 2.037, 6.469], [-8.068, 2.037, 6.469], [-6.381, 6.849, 6.421], [-13.719, 6.849, 6.421], [-4.485, 3.353, 7.716], [-11.822, 3.353, 7.716], [-2.925, 5.198, 7.933], [-10.262, 5.198, 7.933], [-7.305, 0.107, 8.315], [-14.642, 0.107, 8.315], [-6.812, 2.895, 8.343], [-14.149, 2.895, 8.343], [-4.584, 0.98, 8.31], [-11.921, 0.98, 8.31], [-2.254, 2.586, 8.727], [-9.591, 2.586, 8.727], [-5.613, 5.437, 8.727], [-12.95, 5.437, 8.727], [-3.669, 7.206, 8.978], [-11.006, 7.206, 8.978], [-0.825, 4.793, 8.978], [-8.162, 4.793, 8.978], [-6.213, 1.331, 10.115], [-13.534, 1.372, 10.142], [-4.634, 3.192, 10.344], [-11.952, 3.234, 10.264], [-2.885, 5.373, 10.763], [-10.162, 5.314, 10.754], [-1.166, 0.897, 10.798], [-8.527, 0.854, 10.814], [-7.477, 6.211, 10.772], [-14.824, 6.246, 10.715], [-7.47, 3.402, 10.992], [-14.69, 3.444, 11.052], [-3.93, 0.455, 10.955], [-11.296, 0.558, 11.005], [-5.3, 5.243, 11.436], [-12.623, 5.31, 11.342], [-2.461, 2.884, 11.326], [-9.881, 2.836, 11.413], [-1.608, 6.632, 12.685], [-8.954, 6.696, 12.732], [-6.09, 1.314, 12.593], [-13.45, 1.266, 12.656], [-4.59, 3.578, 13.296], [-11.931, 3.589, 13.187], [-3.955, 6.361, 13.277], [-11.31, 6.401, 13.186], [-1.844, 4.285, 13.174], [-9.188, 4.355, 13.244], [-6.74, 5.804, 13.43], [-14.06, 5.714, 13.341], [-1.416, 1.536, 13.542], [-8.735, 1.615, 13.511], [-6.993, 3.414, 13.37], [-14.339, 3.323, 13.536], [-3.777, 1.287, 13.201], [-11.147, 1.292, 13.414], [-20.09, 10.36, 15.933], [-17.562, 7.191, 15.832], [-16.047, 11.262, 16.122], [-24.176, 9.111, 16.087], [-22.724, 13.355, 16.032], [-28.148, 8.066, 16.023], [-26.744, 12.154, 15.499], [-19.763, 7.903, 17.512], [-18.395, 12.046, 17.586], [-15.767, 8.796, 17.629], [-23.928, 6.622, 17.47], [-22.373, 10.939, 17.57], [-28.798, 12.912, 17.518], [-26.487, 9.912, 17.519], [-20.774, 12.636, 20.002], [-18.166, 9.534, 20.002], [-15.557, 6.431, 20.002], [-24.796, 11.602, 20.002], [-22.188, 8.499, 20.002], [-28.818, 10.568, 20.002], [-26.21, 7.465, 20.002], [-20.376, 10.223, 21.512], [-17.768, 7.12, 21.512], [-16.354, 11.257, 21.512], [-24.398, 9.189, 21.512], [-22.984, 13.326, 21.512], [-28.42, 8.155, 21.512], [-27.006, 12.291, 21.512], [-19.978, 7.81, 23.783], [-18.564, 11.947, 23.783], [-15.956, 8.844, 23.783], [-24.0, 6.776, 23.783], [-22.586, 10.912, 23.783], [-29.216, 12.981, 23.783], [-26.608, 9.878, 23.783], [-20.774, 12.636, 25.293], [-18.166, 9.534, 25.293], [-15.557, 6.431, 25.293], [-24.796, 11.602, 25.293], [-22.188, 8.499, 25.293], [-28.818, 10.568, 25.293], [-26.21, 7.465, 25.293]]}, "structure_relaxed_by_DFT": {"cell_angstrom": [[-1.195, 7.239, 0.0], [-14.675, 0.0, 0.0], [0.0, 0.0, 30.793]], "elements": ["Si", "Si", "Pd", "Pd", "Pd", "Pd", "Pd", "Pd", "Pd", "Pd", "Pd", "Pd", "Pd", "Pd", "Si", "Si", "Si", "Si", "Si", "Si", "Pd", "Pd", "Pd", "Pd", "Pd", "Pd", "Pd", "Pd", "Pd", "Pd", "Pd", "Pd", "Si", "Si", "Si", "Si", "Si", "Si", "Pd", "Pd", "Pd", "Pd", "Pd", "Pd", "Pd", "Pd", "Pd", "Pd", "Pd", "Pd", "Si", "Si", "Si", "Si", "Si", "Si", "Pd", "Pd", "Pd", "Pd", "Pd", "Pd", "Pd", "Pd", "Pd", "Pd", "Pd", "Pd", "Si", "Si", "Si", "Si", "Sb", "Sb", "Sb", "Sb", "Sb", "Sb", "Sb", "Sb", "Sb", "Sb", "Sb", "Sb", "Sb", "Sb", "Sb", "Sb", "Sb", "Sb", "Sb", "Sb", "Sb", "Sb", "Sb", "Sb", "Sb", "Sb", "Sb", "Sb", "Sb", "Sb", "Sb", "Sb", "Sb", "Sb", "Sb", "Sb", "Sb", "Sb", "Sb", "Sb", "Sb", "Sb"], "positions_angstrom": [[-2.716, 5.429, 5.525], [-10.053, 5.429, 5.525], [-1.208, 7.215, 5.5], [-8.545, 7.215, 5.5], [-5.595, 2.074, 5.972], [-12.932, 2.074, 5.972], [-5.034, 4.941, 5.963], [-12.371, 4.941, 5.963], [-2.824, 3.063, 5.966], [-10.161, 3.063, 5.966], [-2.591, 0.247, 6.527], [-9.928, 0.247, 6.527], [-7.85, 4.726, 6.533], [-15.187, 4.726, 6.533], [-0.731, 2.037, 6.469], [-8.068, 2.037, 6.469], [-6.381, 6.849, 6.421], [-13.719, 6.849, 6.421], [-4.485, 3.353, 7.716], [-11.822, 3.353, 7.716], [-2.925, 5.198, 7.933], [-10.262, 5.198, 7.933], [-7.305, 0.107, 8.315], [-14.642, 0.107, 8.315], [-6.812, 2.895, 8.343], [-14.149, 2.895, 8.343], [-4.584, 0.98, 8.31], [-11.921, 0.98, 8.31], [-2.254, 2.586, 8.727], [-9.591, 2.586, 8.727], [-5.613, 5.437, 8.727], [-12.95, 5.437, 8.727], [-3.669, 7.206, 8.978], [-11.006, 7.206, 8.978], [-0.825, 4.793, 8.978], [-8.162, 4.793, 8.978], [-6.212, 1.324, 10.106], [-13.525, 1.362, 10.131], [-4.604, 3.174, 10.332], [-11.926, 3.222, 10.223], [-2.937, 5.433, 10.783], [-10.19, 5.354, 10.752], [-1.167, 0.948, 10.799], [-8.517, 0.892, 10.796], [-7.502, 6.214, 10.753], [-14.844, 6.248, 10.718], [-7.422, 3.414, 11.006], [-14.615, 3.472, 11.056], [-3.924, 0.347, 10.917], [-11.279, 0.504, 10.974], [-5.348, 5.203, 11.426], [-12.645, 5.273, 11.319], [-2.374, 3.008, 11.178], [-9.851, 2.868, 11.32], [-1.636, 6.593, 12.666], [-8.967, 6.661, 12.698], [-6.066, 1.284, 12.56], [-13.439, 1.214, 12.614], [-4.643, 3.611, 13.278], [-11.942, 3.582, 13.149], [-4.023, 6.393, 13.283], [-11.352, 6.362, 13.163], [-1.87, 4.232, 13.137], [-9.214, 4.297, 13.191], [-6.78, 5.726, 13.385], [-14.112, 5.635, 13.322], [-1.362, 1.484, 13.58], [-8.729, 1.543, 13.506], [-7.032, 3.344, 13.415], [-14.327, 3.251, 13.517], [-3.672, 1.446, 12.999], [-11.119, 1.303, 13.326], [-20.046, 10.402, 15.863], [-17.583, 7.183, 15.765], [-16.026, 11.355, 16.0], [-24.14, 9.1, 16.062], [-22.711, 13.393, 15.95], [-28.125, 8.062, 15.888], [-26.728, 12.137, 15.397], [-19.778, 7.96, 17.406], [-18.357, 12.076, 17.492], [-15.731, 8.822, 17.479], [-23.918, 6.596, 17.395], [-22.354, 10.973, 17.452], [-28.736, 12.951, 17.405], [-26.488, 9.925, 17.403], [-20.759, 12.644, 19.921], [-18.15, 9.542, 19.921], [-15.542, 6.439, 19.921], [-24.781, 11.61, 19.921], [-22.172, 8.507, 19.921], [-28.803, 10.576, 19.921], [-26.194, 7.473, 19.921], [-20.36, 10.231, 21.431], [-17.752, 7.128, 21.431], [-16.338, 11.265, 21.431], [-24.383, 9.197, 21.431], [-22.969, 13.334, 21.431], [-28.405, 8.163, 21.431], [-26.991, 12.299, 21.431], [-19.962, 7.818, 23.702], [-18.549, 11.955, 23.702], [-15.94, 8.852, 23.702], [-23.984, 6.784, 23.702], [-22.571, 10.92, 23.702], [-29.201, 12.989, 23.702], [-26.593, 9.886, 23.702], [-20.759, 12.644, 25.212], [-18.15, 9.542, 25.212], [-15.542, 6.439, 25.212], [-24.781, 11.61, 25.212], [-22.172, 8.507, 25.212], [-28.803, 10.576, 25.212], [-26.194, 7.473, 25.212]]}, "work_of_adhesion_is_capped": "The calculated work to part is larger than the metal's own work of cohesion, so the work of adhesion is the latter. The work to part is the interface's, and a margin of under about 0.1 J/m² doesn't settle which would break first.", "run_times": ["search of a film's placings with PET-MAD (114 atoms): 108 s on 16 vCPUs (AMD EPYC).", "r²SCAN+rVV10 relaxation of a slab, 5 runs (42 to 114 atoms): 74 to 561 s each on 16 vCPUs (AMD EPYC, Intel Xeon)."]}